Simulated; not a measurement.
{"formula": "SrY2F8", "space_group": "P4/mmm", "property": "elastic stiffness", "method": {"name": "r²SCAN, from the stresses under strains of about 1% with the atoms relaxed, at 0 K", "program": "dft", "known_error": "In our tests of r²SCAN on semiconductors and insulators without moments, the bulk modulus was typically 6% from the measured one (167 crystals), and the shear modulus 4%, mostly too high (57)."}, "notes": ["The constants are the independent ones, in Voigt's notation, with x along a and y in the plane of a and b.", "The first three moduli are a polycrystal's, as Hill's means of Reuss's and Voigt's bounds, and they give the sound speeds and the Debye temperature. The hydrostatic bulk modulus is a single crystal's, in the limit of zero pressure. The minimum conductivity is Cahill's estimate of what vibrations alone would carry in the same solid fully disordered, at high temperature, and isn't the crystal's.", "An elastically stable crystal can still have unstable vibrations.", "The remaining notes are on the crystal's structure and ground state.", "The gap of a halide in r²SCAN is typically 25 to 35% too narrow, by our tests."], "caution": "The crystal's structure or ground state is in some doubt; see the notes after the results.", "structure": {"cell": {"a": 5.383, "c": 5.855}, "sites": [["Sr", "1a", 0, 0, 0], ["Y", "2e", 0, 0.5, 0.5], ["F", "8r", 0.2444, 0.2444, 0.2843]], "relaxed_in": "r²SCAN", "starting_structure": "a calculated one from the Alexandria database"}, "values": {"bulk_modulus_GPa": 72.2, "shear_modulus_GPa": 40.2, "young_modulus_GPa": 102, "poisson_ratio": 0.27, "elastically_stable": true, "elastic_constants_GPa": {"C11": 159, "C12": 52.4, "C13": 34.3, "C33": 107, "C44": 30.8, "C66": 44.4}, "density_g_per_cm3": 4.09, "hydrostatic_bulk_modulus_GPa": 70.4, "bulk_modulus_bounds_GPa": [70.4, 74.0], "shear_modulus_bounds_GPa": [39.0, 41.4], "universal_anisotropy_index": 0.37, "bulk_over_shear_modulus": 1.8, "young_moduli_along_x_y_z_GPa": [136, 136, 96.0], "linear_compressibilities_along_x_y_z_per_TPa": [3.6, 3.6, 7.03], "longitudinal_sound_speed_km_per_s": 5.55, "transverse_sound_speed_km_per_s": 3.14, "mean_sound_speed_km_per_s": 3.49, "debye_temperature_K": 417, "minimum_lattice_thermal_conductivity_W_per_m_K": 1.1}, "ground_state": {"method": "r²SCAN", "program": "dft", "energy_above_hull_meV_per_atom": 91, "magnetic_order": "none"}, "notes_on_the_results": {"notes": ["The remaining notes are on the crystal's structure and ground state.", "Another structure of this formula, one built by analogy with a form of BaY₂F₈, in space group C2/m, lies 68 meV per atom below the crystal."]}, "run_times": {"this_property": ["r²SCAN relaxation in a fixed cell for the elastic constants, 2 runs (11 atoms, 108 k-points, 3 steps): 7 to 10 s each on 16 vCPUs (Intel Xeon).", "r²SCAN relaxation in a fixed cell for the elastic constants, 3 runs (11 atoms, 108 k-points): from 14 s (1 step) to 43 s (3 steps) on 4 vCPUs (Intel Xeon), summing to 94 s.", "Together these used 11 vCPU-minutes."]}}